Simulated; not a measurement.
{"formula": "VPd6Hg", "space_group": "P4/mmm", "property": "electric field gradients and quadrupole couplings", "method": {"name": "r²SCAN", "program": "our DFT code", "known_error": "These runs use our DFT code's usual PAW data, as the ground state did."}, "notes": ["The gradients are for atoms at rest. Vzz is the tensor's principal value of largest size. A coupling is the size of eQVzz/h, for the isotope's tabulated quadrupole moment Q (Stone, IAEA, INDC(NDS)-0833, 2021). A site's number counts its element's sites in the structure's order.", "Spin–orbit coupling is left out, which can move the gradients at and beside Hg. In our tests it moved some heavy elements' by next to nothing, and Bi's in Bi₂Se₃ by over half.", "We haven't compared a gradient at Hg with measurement, so the known error doesn't cover it.", "The gradients are those of the magnetic state, whose order, uneven filling of the orbitals or slight distortion can give a site a gradient or an asymmetry that the structure's symmetry forbids. Where it makes a site's atoms differ, the largest is given. An NQR line leaves out the hyperfine field of that order, which would split it.", "The remaining notes are on the crystal's structure and ground state.", "r²SCAN can give a metal moments that are too large, or that the real one lacks, and can choose the wrong order."], "caution": "Some of these results are doubtful; see the notes after them.", "structure": {"cell": {"a": 3.927, "c": 7.93}, "sites": [["V", "1a", 0, 0, 0], ["Pd", "1c", 0.5, 0.5, 0], ["Pd", "1d", 0.5, 0.5, 0.5], ["Pd", "4i", 0, 0.5, 0.2334], ["Hg", "1b", 0, 0, 0.5]], "relaxed_in": "r²SCAN", "starting_structure": "a calculated one from the Alexandria database"}, "values": {"sites": {"V": {"Vzz_1e21_V_per_m2": 2.43, "asymmetry": 0.0, "isotope": "51V", "quadrupole_coupling_size_MHz": 3.05, "highest_NQR_line_MHz": 0.654}, "Pd1": {"Vzz_1e21_V_per_m2": -7.4, "asymmetry": 0.0, "isotope": "105Pd", "quadrupole_coupling_size_MHz": 118, "highest_NQR_line_MHz": 35.4}, "Pd2": {"Vzz_1e21_V_per_m2": -1.35, "asymmetry": 0.0, "isotope": "105Pd", "quadrupole_coupling_size_MHz": 21.5, "highest_NQR_line_MHz": 6.44}, "Pd3": {"Vzz_1e21_V_per_m2": -5.86, "asymmetry": 0.47, "isotope": "105Pd", "quadrupole_coupling_size_MHz": 93.6, "highest_NQR_line_MHz": 27.0}, "Hg": {"Vzz_1e21_V_per_m2": 5.38, "asymmetry": 0.0, "Vzz_axis": "along c", "isotope": "201Hg", "quadrupole_coupling_size_MHz": 50.4, "highest_NQR_line_MHz": 25.2}}}, "ground_state": {"method": "r²SCAN", "program": "our DFT code", "energy_above_hull_meV_per_atom": 0, "magnetic_order": "antiferromagnetic"}, "notes_on_the_results": {"notes": ["The gradient at Pd1, Pd2 and Pd3 is what is left of large parts that cancel. In our repeats of gradients over 0.3 × 10²¹ V/m² that passed our other checks, our DFT code's and VASP's sizes differed by over a quarter at 3 of 36 sites of Pd.", "At V, Pd1, Pd2 and Pd3, a coarser mesh of k-points may change the gradient by up to a quarter, or by 0.04 × 10²¹ V/m² where it is small."]}, "run_times": {"this_property": ["Our DFT code, r²SCAN single point with electric field gradients (16 atoms, 800 k-points, spin-polarised): 2.9 min on 16 vCPUs (Intel Xeon).", "Our DFT code, r²SCAN single point with electric field gradients on a coarser k-mesh as a check (16 atoms, 392 k-points, spin-polarised): 6.0 min on 4 vCPUs (Intel Xeon).", "Together these used 70 vCPU-minutes."]}}